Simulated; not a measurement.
{"formula": "C6H15Cl3N3Sc", "space_group": "P2_1/m", "property": "band gap", "method": {"name": "HSE06, without phonons or spin–orbit coupling, but for the values that name the coupling", "program": "dft", "known_error": "In our tests on crystals of molecules or rare-gas atoms, HSE06's gap was 2 to 4.6 eV narrower than our G₀W₀'s and 3.8 narrower than one measured band gap, though 0.3 above one edge of absorption."}, "notes": ["HSE06's band edges were sought on its k-mesh, at points where the ground state's bands lie at or near their edges, and where its own levels pointed to a narrower gap. So a place that symmetry doesn't fix is usually taken from those bands, and is only rough.", "Coordinates of k are in the reciprocal axes of the conventional cell."], "values": {"band_gap_eV": 6.02, "gap_type": "indirect", "valence_top_at": "near k = (0.39, 0, −0.65)", "conduction_bottom_at": "zone-boundary point k = (0, 0.5, 0.5)", "least_direct_gap_eV": 6.08, "least_direct_gap_at": "zone-boundary point k = (0.5, 0, 0)", "band_gap_with_spin_orbit_eV": 6.01}, "structure": {"cell": {"a": 7.365, "b": 11.963, "c": 7.981, "beta": 119.34}, "sites": [["N", "2e", 0.2187, 0.25, 0.4902], ["N", "4f", 0.4811, 0.1533, 0.7442], ["H", "2e", 0.0876, 0.25, 0.1873], ["H", "2e", 0.7143, 0.25, 0.723], ["H", "2e", 0.7231, 0.25, 0.9518], ["H", "4f", 0.0545, 0.6758, 0.7193], ["H", "4f", 0.2494, 0.076, 0.4956], ["H", "4f", 0.3309, 0.5545, 0.0165], ["H", "4f", 0.3011, 0.5264, 0.2198], ["H", "4f", 0.4414, 0.1493, 0.4597], ["H", "4f", 0.4703, 0.5183, 0.7849], ["Sc", "2e", 0.2346, 0.25, 0.7909], ["C", "2e", 0.0388, 0.25, 0.2969], ["C", "2e", 0.6213, 0.25, 0.7968], ["C", "4f", 0.3491, 0.1496, 0.5347], ["C", "4f", 0.4135, 0.5477, 0.1727], ["Cl", "2e", 0.4572, 0.25, 0.1314], ["Cl", "4f", 0.0149, 0.0904, 0.7132]], "relaxed_in": "r²SCAN+rVV10", "starting_structure": "a measured one from the Crystallography Open Database"}, "ground_state": {"method": "r²SCAN+rVV10", "program": "dft", "energy_above_hull_meV_per_atom": 160, "band_gap_eV": 4.8, "magnetic_order": "none"}, "notes_on_the_results": {"notes": ["The gap with spin–orbit coupling is HSE06's, less the 0.01 eV that the coupling takes from the gap in r²SCAN on this structure."]}, "run_times": {"this_property": ["HSE06 single point with band energies (56 atoms, 12 k-points, bands at 8 k-points): 37 s on 32 vCPUs (AMD EPYC).", "r²SCAN single point, 2 runs (56 atoms): 9 s (18 k-points) and 12 s (60 k-points) on 16 vCPUs (AMD EPYC).", "r²SCAN single point with band energies, 3 runs (56 atoms, 18 k-points): from 14 s (bands at 38 k-points) to 19 s (bands at 41 k-points) on 16 vCPUs (AMD EPYC), summing to 50 s.", "r²SCAN+SOC single point with band energies (56 atoms, 18 k-points, with a search for the band edges over many further k-points): 23 s on 16 vCPUs (AMD EPYC).", "Together these used 45 vCPU-minutes.", "Of these, the runs added for a study of the band edges with spin–orbit coupling (methods run: r²SCAN, r²SCAN+SOC) used 25 vCPU-minutes.", "A calculation may also rest on runs that weren't added for it."]}}